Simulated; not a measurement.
{"formula": "AgInSe2", "space_group": "I-42d", "property": "phonon spectrum", "method": {"name": "harmonic phonons by finite displacements in r²SCAN+rVV10", "program": "The DFT code for the forces and phonopy 4.13 for the dynamical matrices, with our own scripts for the force constants, their interpolation and the sums", "known_error": "In our tests of r²SCAN on insulators without moments, the highest optical frequency at Γ, without any longitudinal shift, was typically 1.3% from the measured one (91 crystals) and the entropy at 298 K 1.2% (62), with nine in ten within about 6 and 4%, but one soft polar mode was 30% too low. Those tests had phonopy's usual interpolation, and not this one, which hasn't been tested against measurement. It's least sure for the softest sound waves, which it can make too stiff or too soft, and so for the displacements, above all in layers, chains or molecules."}, "notes": ["The force constants are from frozen waves at 4 distinct wavevectors, on a superlattice that is at least 12 Å across.", "The LO–TO splitting is from Born charges and ε∞ found by perturbation theory with r²SCAN.", "The optical frequencies at Γ are without the shift of the longitudinal modes.", "The sums over the modes are given whether or not the crystal survives to each temperature, and leave out anharmonicity and thermal expansion.", "An instability between the calculated wavevectors could be missed, as could a weak one to a uniform strain.", "The Debye temperature is that of a Debye spectrum with the same mean frequency, and can lie far from the usual one, which rests on the sound waves.", "Wavevectors q are in the reciprocal axes of the conventional cell.", "The remaining notes are on the crystal's structure and ground state.", "r²SCAN+rVV10 puts Cu's and Ag's filled d levels too high, so such a compound's gap is typically 0.6 to 1.1 eV too narrow, and can close."], "values": {"has_imaginary_modes": false, "highest_frequency_cm-1": 228, "optical_frequencies_at_gamma_cm-1": [18, 18, 42, 51, 61, 61, 113, 113, 128, 146, 151, 156, 156, 167, 191, 199, 199, 205, 210, 212, 212], "highest_longitudinal_frequency_at_gamma_cm-1": 228, "frequencies_at_zone_boundary_cm-1": {"q = (0, 0, 1)": [19, 19, 38, 38, 39, 39, 43, 43, 88, 88, 119, 119, 154, 154, 155, 155, 179, 179, 206, 206, 209, 209, 219, 219], "q = (1/2, 1/2, 0)": [23, 23, 30, 30, 35, 35, 54, 54, 99, 99, 114, 114, 152, 152, 152, 152, 180, 180, 205, 205, 210, 210, 212, 212], "q = (1/2, 0, 1/2)": [24, 27, 31, 38, 46, 50, 56, 59, 90, 91, 112, 114, 143, 154, 155, 160, 171, 182, 202, 204, 213, 213, 217, 217]}, "dispersion_cm-1": {"(ζ, 0, 0)": {"ζ = 0": [0, 0, 0, 18, 18, 42, 51, 61, 61, 113, 115, 128, 146, 151, 156, 160, 167, 191, 199, 205, 208, 210, 212, 224], "ζ = 1/4*": [19, 20, 22, 27, 43, 43, 53, 59, 60, 109, 112, 125, 145, 151, 159, 159, 168, 186, 203, 204, 210, 211, 213, 222], "ζ = 1/2*": [27, 28, 29, 35, 46, 51, 53, 59, 83, 100, 106, 118, 143, 154, 156, 161, 171, 182, 203, 205, 213, 213, 215, 218], "ζ = 3/4*": [23, 27, 35, 36, 42, 45, 46, 53, 91, 94, 110, 118, 148, 154, 154, 159, 176, 180, 205, 209, 210, 211, 217, 217], "ζ = 1": [19, 19, 38, 38, 39, 39, 43, 43, 88, 88, 119, 119, 154, 154, 155, 155, 179, 179, 206, 206, 209, 209, 219, 219]}, "(ζ, ζ, 0)": {"ζ = 0": [0, 0, 0, 18, 18, 42, 51, 61, 61, 113, 115, 128, 146, 151, 156, 160, 167, 191, 199, 205, 208, 210, 212, 224], "ζ = 1/8*": [12, 17, 21, 23, 32, 43, 52, 59, 60, 111, 113, 127, 146, 150, 157, 160, 168, 188, 202, 205, 208, 210, 213, 224], "ζ = 1/4*": [22, 22, 27, 30, 43, 50, 56, 59, 62, 107, 111, 123, 148, 149, 158, 160, 170, 185, 203, 206, 207, 209, 213, 221], "ζ = 3/8*": [25, 26, 28, 29, 41, 41, 54, 56, 84, 105, 112, 118, 149, 149, 155, 157, 174, 184, 204, 207, 209, 209, 212, 217], "ζ = 1/2": [23, 23, 30, 30, 35, 35, 54, 54, 99, 99, 114, 114, 152, 152, 152, 152, 180, 180, 205, 205, 210, 210, 212, 212]}, "(0, 0, ζ)": {"ζ = 0": [0, 0, 0, 18, 18, 42, 51, 61, 61, 113, 113, 128, 151, 156, 156, 157, 167, 191, 199, 199, 205, 212, 212, 228], "ζ = 1/4*": [10, 10, 20, 20, 23, 42, 50, 59, 59, 114, 114, 125, 151, 155, 155, 157, 168, 189, 200, 200, 207, 212, 212, 227], "ζ = 1/2*": [17, 17, 24, 24, 37, 46, 49, 54, 54, 116, 116, 117, 152, 155, 155, 156, 171, 186, 203, 203, 211, 211, 211, 226], "ζ = 3/4*": [19, 19, 33, 33, 37, 42, 48, 48, 69, 104, 118, 118, 153, 155, 155, 155, 175, 183, 205, 205, 210, 210, 215, 223], "ζ = 1": [19, 19, 38, 38, 39, 39, 43, 43, 88, 88, 119, 119, 154, 154, 155, 155, 179, 179, 206, 206, 209, 209, 219, 219]}}, "density_of_states": {"bin_width_cm-1": 20, "percent_of_modes": [1, 18, 15, 1, 3, 11, 1, 16, 5, 4, 24, 1]}, "mean_frequency_cm-1": 123, "mean_frequency_by_element_cm-1": {"Ag": 73, "In": 122, "Se": 148}, "debye_temperature_of_the_mean_frequency_K": 236, "widest_gap_cm-1": 15, "branch_groups": [{"branches": 12, "range_cm-1": [0, 128], "kinetic_energy_percent": {"Ag": 42, "In": 30, "Se": 28}}, {"branches": 4, "range_cm-1": [143, 161], "kinetic_energy_percent": {"Se": 76, "Ag": 22}}, {"branches": 2, "range_cm-1": [167, 191], "kinetic_energy_percent": {"Se": 91}}, {"branches": 6, "range_cm-1": [199, 228], "kinetic_energy_percent": {"Se": 63, "In": 37}}], "zero_point_energy_meV_per_atom": 22.8, "vibrational_free_energy_meV_per_atom": {"50 K": 21, "100 K": 13, "200 K": -17, "298 K": -57, "600 K": -226, "1000 K": -509}, "vibrational_entropy_J_per_K_mol_atoms": {"50 K": 9.9, "100 K": 20.4, "200 K": 35.0, "298 K": 44.4, "600 K": 61.5, "1000 K": 74.2}, "isochoric_heat_capacity_J_per_K_mol_atoms": {"50 K": 11.5, "100 K": 18.7, "200 K": 23.0, "298 K": 24.0, "600 K": 24.7, "1000 K": 24.9}, "isochoric_specific_heat_at_298_K_J_per_g_K": 0.252, "mean_on_site_force_constant_N_per_m": {"Ag": 49, "In": 137, "Se": 121}, "rms_displacement_along_one_axis_at_298_K_Å": {"Ag": 0.213, "In": 0.137, "Se": 0.148}, "rms_displacement_along_one_axis_at_0_K_Å": {"Ag": 0.059, "In": 0.044, "Se": 0.048}, "rms_displacement_by_axis_at_298_K_Å": {"Ag": {"c": 0.21, "perpendicular to c": 0.214}, "In": {"c": 0.132, "perpendicular to c": 0.139}, "Se": {"c": 0.156, "perpendicular to c": 0.143}}}, "measured": ["The measured highest infrared-active phonon that isn't an LO mode is 219 cm⁻¹, the highest seen with light polarised across c, at room temperature, by far-infrared reflectivity, on a single crystal (Nikolic et al., Fizika, 1978).", "A measured frequency includes anharmonicity, which a harmonic one leaves out, and a mode that the measurement doesn't see can lie higher.", "Measured: Debye temperature 138 K (chalcopyrite, single crystal)."], "structure": {"cell": {"a": 6.117, "c": 11.803}, "sites": [["Ag", "4a", 0, 0, 0], ["In", "4b", 0, 0, 0.5], ["Se", "8d", 0.2555, 0.25, 0.125]], "relaxed_in": "r²SCAN+rVV10", "starting_structure": "a measured one from the Crystallography Open Database"}, "ground_state": {"method": "r²SCAN+rVV10", "program": "dft", "energy_above_hull_meV_per_atom": 0, "magnetic_order": "none"}, "notes_on_the_results": {"notes": ["For the interpolation, each force constant, apart from the dipoles' part, which is summed by Ewald's method, is shared among its pair's periodic images, with weights that fall as the seventh power of their distance, and the shares are then adjusted to meet Born and Huang's conditions of rotational invariance and zero stress. That leaves the modes at the superlattice's own wavevectors as they were calculated.", "The zone's boundary is listed only where a wave doubles the cell. The softest mode there has 69% of its kinetic energy on Ag and 30% on Se, and moves the atoms mostly perpendicular to c. Ag moves furthest.", "The dispersion's lines are in the reciprocal axes of the conventional cell, and run from Γ up to the wave that doubles the primitive cell. A point with * is interpolated, which is least sure for the lowest branches, and can make a real mode imaginary, or an imaginary one real. At ζ = 0 the longitudinal modes have their shift for that direction."]}, "run_times": {"this_property": ["r²SCAN+rVV10 single point (8 atoms, 256 k-points): 20 s on 4 vCPUs (AMD EPYC).", "r²SCAN+rVV10 single point, 31 runs: from 12 s (8 atoms, 256 k-points) to 79 s (16 atoms, 128 k-points) on 16 vCPUs, summing to 19 min.", "r²SCAN DFPT permittivity and Born charges with their ground state (8 atoms, 200 k-points, further k-points of its own for the field's response): 52 s on 16 vCPUs (AMD EPYC).", "phonopy, phonon spectrum and thermal properties from given force constants (8 atoms): 3 s on 4 vCPUs (AMD EPYC).", "phonopy, phonon spectrum and thermal properties from given force constants (8 atoms): 11 s on 1 vCPU (Intel Xeon).", "phonopy, phonon density of states from given force constants (8 atoms): 3 s on 1 vCPU (Intel Xeon).", "phonopy, phonon dispersion from given force constants (8 atoms): 1 s on 1 vCPU (Intel Xeon).", "Together these used 5.3 vCPU-hours."]}}